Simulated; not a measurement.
{"formula": "TlHCO2", "space_group": "Pnna", "property": "point defect", "of": {"defect": "Tl vacancy"}, "method": {"name": "HSE06 supercell at one k-point, with the atoms held where r²SCAN left them after a search in PBEsol, and corrected for its size", "program": "VASP 6.6.1, with our DFT code for the band gap and the permittivities, and pydefect 0.10.1 for the correction"}, "notes": ["Charges from +1 to −1 were calculated, in a supercell of 80 atoms whose images lie 11.6 Å apart. There, at one mean-value k-point, away from Γ, VASP relaxed eight defect structures with PBEsol, and then, with r²SCAN, the best at each charge that the defect held. A relaxation stops, often at its first step in the second functional, once it is predicted to gain under 4 meV more in the first or 8 meV in the second, and that gain is counted. One that runs out of steps may have up to 50 meV left. The size correction (after Kumagai and Oba) uses a static permittivity of 7 to 23 by axis.", "Only the nearest neighbours are listed, so longer bonds may be left out.", "In such a compound of Tl, HSE06's gap may be too wide as well as too narrow, and the levels' depths err with it.", "The remaining notes are on the crystal's structure and ground state.", "The gap in r²SCAN is typically 20 to 30% too narrow, by our tests.", "With spin–orbit coupling a gap in r²SCAN is usually too narrow, so it needn't be nearer the real one than the gap without."], "caution": "Some of these results are doubtful; see the notes after them.", "values": {"host_band_gap_eV": 4.41, "stable_charges": [1, -1], "transition_levels": [{"charges": "+1/-1", "above_valence_band_eV": 1.9, "below_conduction_band_eV": 2.51}]}, "structure": {"cell": {"a": 6.759, "b": 7.926, "c": 5.814}, "sites": [["Tl", "4c", 0.25, 0, 0.2364], ["H", "4d", 0.6659, 0.25, 0.25], ["C", "4d", 0.8296, 0.25, 0.25], ["O", "8e", 0.0842, 0.6702, 0.592]], "relaxed_in": "r²SCAN", "starting_structure": "a calculated one from the Materials Project"}, "ground_state": {"method": "r²SCAN", "program": "our DFT code", "energy_above_hull_meV_per_atom": 106, "magnetic_order": "none"}, "notes_on_the_results": {"notes": ["VASP then ran HSE06 on four of the defect's structures and on the perfect cell, with the atoms held. Those are the states that were stable in r²SCAN or might become so, and the hybrid hasn't tested any other charge. The valence-band top is the perfect cell's highest level, moved by r²SCAN's step from its k-point to the true top, and the gap of 4.4 eV is HSE06's by our DFT code. These values leave out spin–orbit coupling, which narrows the ground state's gap by 0.26 eV.", "As the Fermi level rises through the gap, the defect's charge goes from +1 to −1. (+1/−1) lies 1.90 eV above the valence-band top and 2.51 eV below the conduction-band bottom. It takes more than one electron at once (negative U), and there the charge 0 lies 1.17 eV higher.", "Counting from the valence-band top, the study from r²SCAN's energies, in the same gap, has (+1/−1) at 1.77 eV.", "At a charge of −1, its 4 nearest O (at first 2.59 to 2.76 Å away) move about 0.25 Å outwards. At a charge of +1, one O atom nearby moves 3.4 Å, into the empty site, and then has 1 C at 1.16 Å, while one other O atom moves 3.4 Å towards the site.", "At a charge of −1 at least one starting structure didn't settle, or rearranged the whole cell, and is left out.", "The remaining notes are on the crystal's structure and ground state.", "The crystal's relaxation began in space group Pna2_1 with 20 atoms in the primitive cell, and ended within 0.03 Å of the higher symmetry of space group Pnna."], "on_the_method": {"known_error": "This sort of defect wasn't checked systematically, but donors' levels deeper than 0.1 eV were 0.3 eV from measured ones on average, and anion vacancies' 0.5 eV."}}, "run_times": {"this_property": ["Our DFT code, r²SCAN single point, 2 runs (20 atoms): 9 s (36 k-points) and 17 s (120 k-points) on 4 vCPUs (AMD EPYC).", "Our DFT code, HSE06 single point (20 atoms, 24 k-points): 33 s on 16 vCPUs (AMD EPYC).", "Our DFT code, r²SCAN single point with band energies (20 atoms, 64 k-points, bands at 4 k-points): 13 s on 4 vCPUs (AMD EPYC).", "Our DFT code, r²SCAN DFPT Γ-point phonons, permittivity and Born charges with their ground state (20 atoms, 36 k-points, further k-points of its own for the field's response): 43 s on 16 vCPUs (AMD EPYC).", "pydefect, finite-size charge corrections, 17 runs: 2 to 4 s each on 4 vCPUs, summing to 42 s.", "Its runs, timed or not, include those on the perfect crystal, and the semilocal search for the defect's structures."]}}